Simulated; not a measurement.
{"film": "amorphous In–Ga–Zn oxide (In:Ga:Zn = 3:2:1)", "defect": "an oxygen vacancy", "method": "Plane-wave PAW DFT in VASP 6.6.1, with the potentials In_d, Ga_d_GW, Zn, O and H, at 450 eV, in a periodic amorphous cell of about 72 metal atoms, made self-consistent at the one k-point (¼, ¼, ¼). Each run begins with a rough one in PBEsol, which in a charged cell gives a BRMIX warning, as it starts from neutral atoms. Every run is a single point at a structure that r²SCAN relaxed in our DFT code, in a cell that a learned potential had quenched. A defect's structure is a minimum from a search about one site. It needn't be the lowest there, nor its charge the stable one. The cell has one defect for about 100 O, and a uniform background cancels any charge. Its O are matched to the perfect film's by the least movement, which also names any vacant site, and a distance from the defect is from the nearest of that site and its H. r²SCAN and LAK are meta-GGAs, and HSE06 is a screened hybrid. A quadrupole coupling, as NMR sees it, is C_Q = eQV_zz/h, where V_zz is the largest principal value in size of the electric field gradient at the nucleus, with the atoms at rest and no spin. η is that tensor's asymmetry, from 0 to 1, and near 1 the sign of C_Q means little. Q is 2.85783 for ²H, −25.58 for ¹⁷O, 772 for ¹¹⁵In, 107 for ⁷¹Ga and 122 for ⁶⁷Zn, in mb (Pyykkö, Mol. Phys. 116, 1328, 2018), the last good to 8%. The cores are frozen, so their polarisation is left out. The atoms described are any H, any hydroxyl's O, the nearest metal to any H on metal and, where electrons are trapped, the nearby metal or pair of metals whose spheres gain most s electrons in r²SCAN. Beside an H, those must also match the metals that hold the electrons in our DFT code. If that leaves no O or no metal, the most changed one is added, which is that within 4 Å whose 1s level the defect moves most, up or down. In, Ga and Zn count as bonded to O within 2.65, 2.35 and 2.5 Å, and to H within 2.45, 2.2 and 2.25, and H to O within 1.3.", "film's_making": "The film is modelled by 8 cubic, periodic and stoichiometric cells of 174 atoms, with no surface and no hydrogen of their own. A learned potential cooled each from a melt, at 10 K/ps from 1,900 to 700 K, at no pressure. r²SCAN relaxed the cells to zero pressure, though a cube keeps a shear stress of about 1 GPa, and aged them: it put a vacancy (neutral, and +2) or a proton at each O, or a hydride beside each metal atom, relaxed, undid that and relaxed again, and kept any form that was over 0.04 eV lower with no O–O or metal–metal bond. A wider search can still find lower ones. A sputtered or ALD film isn't made so, and its structure may differ.", "known_errors": "Against PySCF's r²SCAN with all electrons in 11 small molecules, the gradients at In, Ga and Zn were on average 10 to 12% too small with the usual potentials, and 2 to 4% with semicore ones, which free the next s and p shells. With either they were about 4% too small at O, and 3% too large at H. In four cells of amorphous InGaZnO₄, semicore potentials raised In's by 10%, Ga's by 9% and Zn's by 4%. No value here is corrected for that. In five defects' cells with the usual potentials, a cutoff of 600 eV or four k-points moved an element's in r²SCAN by under 1% on average. No larger cell was tried, and no second code has repeated a film.", "lab_check": "Against seven measured couplings of Zn, Ga and O in crystalline oxides and hydroxides, r²SCAN's median miss was 20%, which misses our bar of 15%, LAK's 20% and HSE06's 18%. r²SCAN's were 20 to 26% too small at three Ga, 43% at the one Zn, and up to 17% too large at three O. With semicore potentials, which we tried afterwards, its median miss was 18%. We found none at In or H, or in a film.", "series": "Quadrupole couplings: oxygen vacancies in amorphous In–Ga–Zn oxide (In:Ga:Zn = 3:2:1)", "cell": {"name": "cell 8, site 107", "atoms_with_no_defect": "In36 Ga24 Zn12 O102", "side_Å": 13.08, "film's_density_g/cm³": 6.15}, "charge": "+2", "metals_about_the_vacant_site_in_the_perfect_film": "InGaZn2", "atoms_within_4_Å_of_the_defect_or_described_below,_by_their_numbers_in_this_cell,_xyz_in_Å": "the vacant site: 0.00 0.00 0.00; In 17: -0.95 1.76 -0.91; Zn 65: 1.34 0.97 1.59; O 116: -0.10 2.31 0.92; O 89: 0.05 0.73 -2.43; Ga 54: 0.58 -1.10 -2.22; O 91: 0.55 -2.36 -0.81; Zn 62: -1.08 -1.36 1.94; O 140: 0.30 -0.27 2.70; O 153: 2.87 -0.01 0.91; O 115: -1.46 -1.49 -2.38; O 106: -2.61 -0.04 1.83; O 107: -2.86 1.14 -0.97; O 87: 2.53 -0.63 -2.11; O 112: -2.10 -2.72 1.04; In 35: -1.53 -3.12 -0.97; Ga 57: 3.53 -0.95 -0.55; Ga 55: -3.79 0.36 0.48; Ga 39: -1.11 2.96 2.36", "about_this_form": ["The film doesn't go back once this defect is undone, so its changes include a lasting rearrangement."], "nuclei": [{"nucleus": "¹⁷O of atom 116", "is": "the most changed O within 4 Å", "neighbours_(and_how_many_O_each_metal_has)": "Ga at 1.88 Å (4 O), Zn at 2.07 Å (4 O), In at 2.10 Å (4 O), Zn at 2.49 Å (5 O)", "from_the_defect_Å": 2.48, "in_the_perfect_film": "Ga at 1.83 Å (4 O), Zn at 2.12 Å (5 O), In at 2.19 Å (5 O), Zn at 2.21 Å (5 O)", "moved_from_there_Å": 0.29, "in_the_perfect_film_in_r²SCAN": {"C_Q_MHz": -4.08, "η": 0.19}, "C_Q_MHz": {"r²SCAN": -4.64, "LAK": -4.51, "HSE06": -4.81}, "η": {"r²SCAN": 0.77, "LAK": 0.73, "HSE06": 0.78}}, {"nucleus": "⁶⁷Zn of atom 62", "is": "the most changed metal within 4 Å", "neighbours": "O at 1.92, 1.92, 2.03 and 2.23 Å; nearest metal In at 3.08 Å", "from_the_defect_Å": 2.61, "in_the_perfect_film": "O at 1.97, 1.98, 1.98 and 2.04 Å; nearest metal Zn at 2.96 Å", "moved_from_there_Å": 0.62, "in_the_perfect_film_in_r²SCAN": {"C_Q_MHz": -19.3, "η": 0.51}, "C_Q_MHz": {"r²SCAN": 43.0, "LAK": 43.7, "HSE06": 43.3}, "η": {"r²SCAN": 0.71, "LAK": 0.69, "HSE06": 0.77}}], "other_atoms_within_4_Å": {"columns": "the atom (and its neighbours), its distance from the defect in Å, C_Q in MHz in the perfect film in r²SCAN, the same here in r²SCAN, LAK and HSE06, and η here in r²SCAN", "rows": ["In 17 (4 O, was 5 O) 2.20 174 185 180 197 0.94", "Zn 65 (4 O, was 5 O) 2.29 10.8 18.2 18.5 18.3 0.18", "O 89 (InGa2, was In2Ga2) 2.54 3.97 6.19 5.96 6.34 0.12", "Ga 54 (5 O) 2.54 -7.5 -12.6 -12.7 -13.1 0.40", "O 91 (InGa2) 2.56 4.89 -4.68 -4.52 -4.84 0.87", "O 140 (GaZn3) 2.73 -2.15 2.80 2.72 2.87 0.76", "O 153 (Ga2Zn) 3.01 5.73 6.11 5.71 6.31 0.18", "O 115 (In3Ga) 3.17 1.65 2.99 2.84 3.14 0.59", "O 106 (InGaZn) 3.19 4.42 4.83 4.55 5.01 0.91", "O 107 (In2Ga) 3.23 3.83 4.27 3.89 4.49 0.52", "O 87 (In2Ga2) 3.35 2.76 3.06 2.87 3.20 0.66", "O 112 (In3Zn) 3.59 -2.02 2.64 2.45 2.76 0.57", "In 35 (5 O) 3.61 -212 -173 -172 -184 0.72", "Ga 57 (4 O) 3.70 8.1 3.7 3.7 3.9 0.76", "Ga 55 (4 O) 3.84 15.3 16.5 16.8 17.3 0.42", "Ga 39 (4 O) 3.95 -18.7 12.6 12.6 13.2 0.81"]}, "run_times": ["r²SCAN ground state, with core levels and field gradients, in VASP, 2 runs (173 to 174 atoms): 631 to 703 s each on 16 vCPUs (Intel Xeon).", "LAK ground state, with core levels and field gradients, in VASP (173 atoms): 867 s on 16 vCPUs (AMD EPYC).", "HSE06 ground state, with core levels and field gradients, in VASP (173 atoms): 3,492 s on 16 vCPUs (AMD EPYC)."]}